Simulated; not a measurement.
{"formula": "Sc6Ru7Ga16", "space_group": "Fm-3m", "property": "vacancy", "of": {"defect": "Sc vacancy", "charge": 0}, "method": {"name": "r²SCAN supercell, relaxed in a fixed cell", "program": "dft", "known_error": "In 25 pure metals the vacancy's energy was 0.3 eV from the measured one on average and up to 1.1 eV off; no alloy or metallic compound was checked, and of magnetic compounds only two oxides, whose O vacancies were 0.3 and 0.9 eV too high."}, "notes": ["It is in a supercell of 58 atoms that repeats every 8.7 Å.", "In the compound the chemical potential of Sc is at most its element's, and wherever it is lower, the vacancy costs less by as much."], "structure": {"cell": {"a": 12.328}, "sites": [["Sc", "24e", 0.2741, 0, 0], ["Ru", "4a", 0, 0, 0], ["Ru", "24d", 0, 0.25, 0.25], ["Ga", "32f", 0.125, 0.125, 0.125], ["Ga", "32f", 0.3455, 0.3455, 0.3455]], "relaxed_in": "r²SCAN", "starting_structure": "a calculated one from the Materials Project"}, "values": {"formation_energy_with_its_atom_put_in_its_element_eV": 2.34, "the_same_with_no_atom_moved_eV": 2.98, "element_as": "hcp Sc (space group P6_3/mmc, ferromagnetic in r²SCAN, unlike the real metal; the moments lower that metal by about 40 meV per Sc atom)", "change_of_net_moment_muB": 0.0}, "ground_state": {"method": "r²SCAN", "program": "dft", "energy_above_hull_meV_per_atom": 46, "magnetic_order": "none"}, "notes_on_the_results": {"notes": ["Relaxing moves the nearest atoms: 8 Ga by 0.17 to 0.28 Å inwards; 5 Ru by 0.05 to 0.20 Å outwards.", "A learned potential (PET-OMat) gave DFT its first guess, and found no other low minimum by pushing the atoms around this vacancy."]}, "run_times": {"this_property": ["The learned potential PET-OMat, relaxations of a supercell with a vacancy (57 atoms, 1 defect position): 44 s on 16 vCPUs (AMD EPYC).", "r²SCAN relaxation in a fixed cell, 2 runs (25 k-points, 5 steps): 61 s (58 atoms) and 70 s (57 atoms) on 16 vCPUs (AMD EPYC).", "r²SCAN single point, 6 runs: from 25 s (29 atoms, 400 k-points) to 3.4 min (57 atoms, 200 k-points) on 16 vCPUs (AMD EPYC), summing to 13 min.", "r²SCAN single point (29 atoms, 50 k-points): 23 s on 4 vCPUs (AMD EPYC).", "Together these used 4.2 vCPU-hours.", "Its runs, timed or not, include those on the perfect crystal, but not any shared ones behind its element's energy."]}}